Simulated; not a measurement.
{"formula": "K2SrCu(NO2)6", "space_group": "Fmmm", "property": "effective masses", "method": {"name": "r²SCAN without spin–orbit coupling or phonons, as the bare bands' conductivity masses, averaged over each edge's carriers at 300 K", "program": "The DFT code and BoltzTraP2 26.3.1", "known_error": "We have no test on magnets or on bands as narrow as its electrons' and holes', whose masses depend strongly on the functional, and whose real carriers often hop as small polarons."}, "notes": ["A carrier's mass is the harmonic mean over directions.", "The distance to the next band is the least at one k-point, among the states within 0.1 eV of the edge.", "The moments are held in their order, which a real crystal may have lost at 300 K. Another order, even of nearly the same energy, can halve or double a heavy mass.", "Values are capped at 50 mₑ. A heavier mass is only rough, and the interpolation's noise can make it far too light.", "The remaining notes are on the crystal's structure and ground state.", "r²SCAN can choose the wrong magnetic order, or give one to a crystal that really has none."], "caution": "Some of these results are doubtful; see the notes after them.", "structure": {"cell": {"a": 10.367, "b": 10.401, "c": 10.905}, "sites": [["K", "8f", 0.25, 0.25, 0.25], ["Sr", "4a", 0, 0, 0], ["Cu", "4b", 0, 0, 0.5], ["N", "8g", 0.3042, 0, 0], ["N", "8h", 0, 0.3044, 0], ["N", "8i", 0, 0, 0.2876], ["O", "16m", 0, 0.1022, 0.2268], ["O", "16n", 0.2424, 0, 0.0977], ["O", "16o", 0.1028, 0.2428, 0]], "relaxed_in": "r²SCAN", "starting_structure": "a measured one from the Crystallography Open Database"}, "values": {"electron_mass_mₑ": 39, "electron_masses_by_direction_mₑ": {"along a": 20, "along b": "over 50", "along c": "over 50"}, "electron_density_of_states_mass_mₑ": 12, "effective_density_of_conduction_states_at_300_K_per_cm3": 1.1e+21, "distance_to_the_next_conduction_band_of_its_spin_eV": 0.83, "hole_mass_mₑ": 9.7, "hole_masses_by_direction_mₑ": {"along c": 3.9, "along a": 21, "along b": "over 50"}, "hole_density_of_states_mass_mₑ": 12, "effective_density_of_valence_states_at_300_K_per_cm3": 1.1e+21, "distance_to_the_next_valence_band_of_its_spin_eV": 0.22}, "ground_state": {"method": "r²SCAN", "program": "dft", "energy_above_hull_meV_per_atom": 141, "magnetic_order": "antiferromagnetic"}, "notes_on_the_results": {"notes": ["Electrons: 19.9 mₑ along a, 50 along b and 130 along c, with a harmonic mean of 38.5. Their density-of-states mass, with all bands and valleys, is 12.4 mₑ. At the edge's own wavevector, the next band of its spin lies 0.83 eV higher. Among the states within 0.1 eV of the edge, that vertical distance is no smaller.", "Holes: 3.89 mₑ along c, 21.0 along a and 190 along b, with a harmonic mean of 9.68. Their density-of-states mass, with all bands and valleys, is 12.4 mₑ. At the edge's own wavevector, the next band of its spin lies 0.28 eV lower. Among the states within 0.1 eV of the edge, that vertical distance falls to about 0.22 eV.", "The gap of these bands, 0.80 eV, is well under HSE06's, 2.84, but HSE06 can overstate the gaps of such compounds, so either may be the nearer.", "The magnetic cell is twice as large as the crystal's primitive cell. That folds the bands, so the next band can be the same one, brought from another wavevector.", "The remaining notes are on the crystal's structure and ground state.", "The spins lie 7.3 Å or more apart and hardly couple, so they would be paramagnetic at all but the lowest temperatures.", "Without a U, the gap in r²SCAN of a compound with moments on an open d shell can be several times too narrow."]}, "run_times": {"this_property": ["r²SCAN single point with band energies, 5 runs (44 atoms, 64 k-points, spin-polarised): from 26 s (bands at 1 k-point) to 2.6 min (bands at 320 k-points) on 16 vCPUs (AMD EPYC), summing to 7.7 min.", "BoltzTraP2, band interpolation and Boltzmann transport (44 atoms, 8 bands, 140 irreducible k-points): 3 s on 4 vCPUs (AMD EPYC).", "Together these used 2.1 vCPU-hours."]}}